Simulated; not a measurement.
{"material": "amorphous AlLuO₃ on Si", "family": "amorphous insulators on silicon, germanium and other cubic channels", "design": {"channel": "Si", "host": "Al", "guest": "Lu", "share": 0.5, "nitrogen": 0}, "what": "one periodic stack of amorphous AlLuO₃ and Si(001), with two interfaces", "formula": "Al24Lu24O88Si88", "method": "A stack is periodic, with two abrupt interfaces on Si(001), and has no native oxide, interlayer, hydrogen or fixed charge. The insulator has just enough extra anions to take the electrons of the faces' cut bonds. The insulator was melted and quenched between the faces by the learned potential PET-MAD, with every mass set to 25 u, under restraints that keep the channel whole, its back bonds free of anions, the anions apart and the film unpolarised. Then r²SCAN relaxed it for up to about eight steps at one k-point, with the channel's inner planes held, and lined up the two sides by the potentials at their atoms. The insulator's edges are medians over 6 cells of the glass alone, which PET-MAD quenched and r²SCAN relaxed. They are from PBE0 with 1/ε∞ of exact exchange, in one snapshot of PET-MAD's zero-point and 300 K vibrations. The channel's edges are HSE06's at r²SCAN's lattice, with the valence edge raised as spin–orbit coupling raises r²SCAN's. The code is our DFT code, but for the channel's lattice and spin–orbit shift and the glass's ε∞, which are VASP's.", "check_against_measurements": {"summary": "This method failed its check, against internal photoemission from one group on 12 channels and photoemission from seven groups on silicon. Between channels, a change in the insulator's conduction edge over the channel's valence edge was 0.68 eV off (root mean square), where 0.5 was allowed and predicting no change gives 0.70. A change of insulator was 0.69 eV off for electrons, against 0.64, and 0.87 for holes, against 0.92. Without silica, both were about twice as far off as predicting no change. Against internal photoemission, the conduction edges of insulators other than silica lay 0.5 eV too low on silicon, on average, and 0.5 eV too high on germanium. Barriers for holes were 0.7 eV too high on average, and Al₂O₃'s and HfO₂'s on silicon 0.9 to 2.3 eV too high. Nine of the alloy channels weren't compared, SiGe among them. The channel's gap, which the barrier for electrons subtracts, is unchecked, as are the density, the permittivity and the bonds.", "properties": {}}, "caveats": ["The potential feels no long-range field, and it sets where the ions near the interface end up, and so the interface's dipole. Melting eight pairs again in r²SCAN moved their mean barriers by up to 0.7 eV, and the standard errors leave that out.", "A stack has a gap if r²SCAN gives it over 0.3 eV at its one k-point. The others are averaged in, and the mean is unsound if they are the majority.", "By our own rule, a cell is partly crystallised if its cations' strongest Bragg peak is over half a perfect crystal's. Glassy ones have 0.15 to 0.4 of it, and some lie between.", "The hybrid's gaps of these glasses can miss those of real films by about 2 eV either way. Silica's is 9.9 eV against a measured 8.9 (Afanas'ev and Stesmans, 2000)."], "against_photoemission": "This very pair wasn't compared. In the check's Al₂O₃ on Si, the insulator's conduction edge over the channel's valence edge is 1.37 eV below the median of 4 series of measurements (whose values span 0.6 eV), and the barrier for holes is 1.87 eV above the median of 6 series of measurements (whose values span 1.0 eV). In the check's Al₂Hf₂O₇ on Si, the insulator's conduction edge over the channel's valence edge is 0.76 eV below one group's measured value, and the barrier for holes is 1.77 eV above one group's measured value. In the check's AlLaO₃ on Si, the insulator's conduction edge over the channel's valence edge is within 0.1 eV of one group's measured value, and the barrier for holes is 0.36 eV above what follows from that group's gap of the insulator. In the check's LaLuO₃ on Si, the insulator's conduction edge over the channel's valence edge is 0.12 eV below one group's measured value, and the barrier for holes is 0.21 eV above what follows from that group's gap of the insulator. In the check's Lu₂O₃ on Si, the insulator's conduction edge over the channel's valence edge is 0.32 eV below one group's measured value, and the barrier for holes is 0.57 eV above what follows from that group's gap of the insulator. This design may miss by another amount.", "this_stack": {"electron_barrier_ev": 0.961, "hole_barrier_ev": 4.319, "r2scan_gap_at_one_k_point_ev": 1.222}, "mean_of_all_stacks": {"electron_barrier_ev": 1.73, "hole_barrier_ev": 3.55, "percent_with_a_gap": 90.0}, "partly_crystallised": false, "strongest_bragg_peak_of_the_cations": 0.182, "mean_atom_of_the_channel_faces": {"bonds_to_insulator_anions": 2.0, "bonds_to_insulator_cations": 0.0, "bonds_along_the_face": 0.0, "share_with_under_four_bonds": 0.0}, "largest_force_left_ev_angstrom": 0.074, "quench_ps": 13.8, "structure_from_learned_potential": {"lattice_angstrom": [[10.88, 0.0, 0.0], [0.0, 10.88, 0.0], [0.0, 0.0, 30.756]], "sites_fractional": [["Si", 0.9986, 0.0188, 0.4387], ["Si", 0.2213, 0.2118, 0.4476], ["Si", 0.0367, 0.5199, 0.4471], ["Si", 0.2224, 0.747, 0.4439], ["Si", 0.5307, 0.0131, 0.4401], ["Si", 0.7174, 0.2332, 0.4363], ["Si", 0.5061, 0.5118, 0.4417], ["Si", 0.7121, 0.7206, 0.4485], ["Si", 0.1329, 0.3721, 0.4019], ["Si", 0.3735, 0.1186, 0.4018], ["Si", 0.1119, 0.8754, 0.3972], ["Si", 0.3704, 0.6345, 0.4007], ["Si", 0.6127, 0.3771, 0.3947], ["Si", 0.8686, 0.1323, 0.3946], ["Si", 0.6304, 0.8673, 0.3974], ["Si", 0.8716, 0.6177, 0.4063], ["Si", 0.0024, 0.2558, 0.3543], ["Si", 0.2479, 0.9968, 0.355], ["Si", 0.9904, 0.7436, 0.3557], ["Si", 0.253, 0.5005, 0.3557], ["Si", 0.4903, 0.2462, 0.3537], ["Si", 0.7512, 0.9971, 0.3529], ["Si", 0.4977, 0.75, 0.354], ["Si", 0.7514, 0.4991, 0.3554], ["Si", 0.125, 0.125, 0.3095], ["Si", 0.375, 0.375, 0.3095], ["Si", 0.125, 0.625, 0.3095], ["Si", 0.375, 0.875, 0.3095], ["Si", 0.625, 0.125, 0.3095], ["Si", 0.875, 0.375, 0.3095], ["Si", 0.625, 0.625, 0.3095], ["Si", 0.875, 0.875, 0.3095], ["Si", 0.0, 0.0, 0.2653], ["Si", 0.25, 0.25, 0.2653], ["Si", 0.0, 0.5, 0.2653], ["Si", 0.25, 0.75, 0.2653], ["Si", 0.5, 0.0, 0.2653], ["Si", 0.75, 0.25, 0.2653], ["Si", 0.5, 0.5, 0.2653], ["Si", 0.75, 0.75, 0.2653], ["Si", 0.125, 0.375, 0.2211], ["Si", 0.375, 0.125, 0.2211], ["Si", 0.125, 0.875, 0.2211], ["Si", 0.375, 0.625, 0.2211], ["Si", 0.625, 0.375, 0.2211], ["Si", 0.875, 0.125, 0.2211], ["Si", 0.625, 0.875, 0.2211], ["Si", 0.875, 0.625, 0.2211], ["Si", 0.0, 0.25, 0.1769], ["Si", 0.25, 0.0, 0.1769], ["Si", 0.0, 0.75, 0.1769], ["Si", 0.25, 0.5, 0.1769], ["Si", 0.5, 0.25, 0.1769], ["Si", 0.75, 0.0, 0.1769], ["Si", 0.5, 0.75, 0.1769], ["Si", 0.75, 0.5, 0.1769], ["Si", 0.125, 0.125, 0.1327], ["Si", 0.375, 0.375, 0.1327], ["Si", 0.125, 0.625, 0.1327], ["Si", 0.375, 0.875, 0.1327], ["Si", 0.625, 0.125, 0.1327], ["Si", 0.875, 0.375, 0.1327], ["Si", 0.625, 0.625, 0.1327], ["Si", 0.875, 0.875, 0.1327], ["Si", 0.0089, 0.9936, 0.09], ["Si", 0.2548, 0.2478, 0.0878], ["Si", 0.0038, 0.4981, 0.0873], ["Si", 0.2536, 0.7474, 0.0868], ["Si", 0.5035, 0.9981, 0.0864], ["Si", 0.7534, 0.2468, 0.0875], ["Si", 0.5055, 0.4931, 0.0881], ["Si", 0.7532, 0.7478, 0.089], ["Si", 0.1326, 0.3747, 0.0432], ["Si", 0.3827, 0.1269, 0.0412], ["Si", 0.1346, 0.8783, 0.0421], ["Si", 0.3776, 0.615, 0.0442], ["Si", 0.6368, 0.3747, 0.0414], ["Si", 0.8859, 0.1179, 0.0474], ["Si", 0.6337, 0.8721, 0.0432], ["Si", 0.8808, 0.6267, 0.0442], ["Si", 0.021, 0.2299, 0.0033], ["Si", 0.2332, 0.0301, 0.9966], ["Si", 0.9919, 0.7665, 0.0007], ["Si", 0.2772, 0.4725, 0.9964], ["Si", 0.4935, 0.2705, 0.9973], ["Si", 0.79, 0.9738, 0.002], ["Si", 0.5256, 0.7198, 0.0042], ["Si", 0.7424, 0.5237, 0.9973], ["O", 0.3488, 0.2816, 0.8958], ["O", 0.2275, 0.5015, 0.9464], ["O", 0.2945, 0.11, 0.7365], ["Lu", 0.5107, 0.9693, 0.8291], ["O", 0.9129, 0.7897, 0.7922], ["O", 0.6117, 0.6423, 0.6395], ["O", 0.0557, 0.7017, 0.9602], ["Al", 0.5954, 0.2644, 0.5906], ["O", 0.2789, 0.0023, 0.9468], ["Lu", 0.9764, 0.2128, 0.6077], ["O", 0.3765, 0.9261, 0.7791], ["Lu", 0.2373, 0.1299, 0.8874], ["Al", 0.2276, 0.7523, 0.6541], ["O", 0.0827, 0.3579, 0.6672], ["O", 0.4192, 0.8051, 0.5576], ["O", 0.763, 0.3135, 0.4764], ["Al", 0.8237, 0.6861, 0.7592], ["O", 0.0142, 0.4576, 0.4955], ["O", 0.6309, 0.6222, 0.9886], ["Lu", 0.1858, 0.4785, 0.6208], ["O", 0.1314, 0.6329, 0.4581], ["Al", 0.1018, 0.3603, 0.5327], ["Al", 0.326, 0.6718, 0.5693], ["O", 0.3419, 0.0309, 0.6496], ["O", 0.6615, 0.4912, 0.8678], ["O", 0.7488, 0.558, 0.5662], ["Lu", 0.2337, 0.2553, 0.6906], ["O", 0.5452, 0.9993, 0.8991], ["Al", 0.2961, 0.434, 0.8993], ["Lu", 0.9132, 0.4128, 0.6997], ["O", 0.9311, 0.0162, 0.5955], ["O", 0.9184, 0.6139, 0.7213], ["O", 0.5254, 0.8529, 0.6611], ["O", 0.2426, 0.2413, 0.4999], ["O", 0.0201, 0.8575, 0.7095], ["O", 0.17, 0.6353, 0.5733], ["Al", 0.6746, 0.4174, 0.7657], ["Lu", 0.4005, 0.879, 0.9143], ["Al", 0.8674, 0.4256, 0.8119], ["Lu", 0.8296, 0.9256, 0.5345], ["Al", 0.3886, 0.5097, 0.7533], ["O", 0.851, 0.5106, 0.6423], ["O", 0.5813, 0.1319, 0.6226], ["O", 0.8687, 0.2119, 0.6751], ["O", 0.9037, 0.4231, 0.8681], ["Al", 0.3678, 0.9095, 0.5159], ["O", 0.251, 0.3891, 0.5564], ["Al", 0.2538, 0.0376, 0.7883], ["Lu", 0.4136, 0.9578, 0.7098], ["O", 0.2858, 0.3801, 0.7528], ["Al", 0.9889, 0.7151, 0.6863], ["O", 0.4535, 0.7791, 0.8544], ["O", 0.6864, 0.9516, 0.7992], ["O", 0.7332, 0.7786, 0.4975], ["O", 0.4545, 0.5478, 0.701], ["O", 0.3885, 0.3737, 0.9848], ["Al", 0.7021, 0.5146, 0.6218], ["Lu", 0.8414, 0.372, 0.5309], ["Al", 0.1911, 0.0368, 0.6315], ["O", 0.8878, 0.0307, 0.7517], ["O", 0.7937, 0.4877, 0.9498], ["O", 0.5198, 0.4365, 0.782], ["O", 0.7553, 0.3122, 0.7998], ["Lu", 0.2701, 0.7866, 0.8191], ["O", 0.4938, 0.9413, 0.4841], ["Lu", 0.9402, 0.8378, 0.8593], ["O", 0.551, 0.2248, 0.9499], ["Al", 0.796, 0.528, 0.8951], ["O", 0.4421, 0.5664, 0.5525], ["O", 0.2643, 0.8186, 0.4879], ["O", 0.9537, 0.7934, 0.5567], ["Lu", 0.9518, 0.6128, 0.5861], ["O", 0.5911, 0.3925, 0.6297], ["Al", 0.3027, 0.1953, 0.5537], ["O", 0.0809, 0.2238, 0.8659], ["O", 0.9135, 0.7655, 0.6377], ["Lu", 0.4881, 0.9689, 0.6029], ["Lu", 0.5463, 0.3226, 0.8799], ["Al", 0.4007, 0.4201, 0.5332], ["O", 0.4553, 0.7677, 0.9622], ["O", 0.6687, 0.8615, 0.5824], ["O", 0.8891, 0.8698, 0.9848], ["O", 0.8923, 0.0319, 0.8627], ["O", 0.0217, 0.4283, 0.5817], ["O", 0.6295, 0.1203, 0.4545], ["Lu", 0.7593, 0.1204, 0.822], ["Lu", 0.4316, 0.2363, 0.7706], ["O", 0.1271, 0.1332, 0.9847], ["Lu", 0.7189, 0.8167, 0.6513], ["O", 0.3297, 0.7783, 0.6971], ["O", 0.3461, 0.6648, 0.6272], ["O", 0.3039, 0.9686, 0.8557], ["O", 0.7665, 0.5488, 0.7861], ["Al", 0.9244, 0.0634, 0.6921], ["O", 0.4379, 0.4313, 0.4787], ["O", 0.8786, 0.6662, 0.8856], ["O", 0.3605, 0.6256, 0.7905], ["O", 0.1274, 0.9374, 0.7912], ["O", 0.7508, 0.046, 0.9584], ["O", 0.3307, 0.375, 0.6484], ["O", 0.1124, 0.1103, 0.4512], ["O", 0.2711, 0.1819, 0.8143], ["O", 0.7766, 0.9884, 0.6825], ["O", 0.9545, 0.2797, 0.9606], ["Al", 0.7224, 0.9512, 0.741], ["O", 0.1535, 0.8769, 0.6232], ["O", 0.9238, 0.973, 0.4802], ["O", 0.7269, 0.7874, 0.7294], ["O", 0.1859, 0.1667, 0.5961], ["O", 0.7143, 0.2024, 0.8871], ["O", 0.4872, 0.2769, 0.7048], ["O", 0.5891, 0.0519, 0.7295], ["O", 0.989, 0.3942, 0.7768], ["Al", 0.474, 0.4052, 0.6705], ["O", 0.4327, 0.496, 0.8817], ["Lu", 0.9145, 0.2238, 0.8993], ["Al", 0.6397, 0.1041, 0.9258], ["Al", 0.4646, 0.6923, 0.6673], ["Lu", 0.0687, 0.6005, 0.903], ["O", 0.1808, 0.477, 0.862], ["O", 0.752, 0.2753, 0.5792], ["Al", 0.9941, 0.9056, 0.7622], ["Lu", 0.6075, 0.697, 0.5454], ["O", 0.4592, 0.2794, 0.5575], ["O", 0.1189, 0.7543, 0.8642], ["Lu", 0.1471, 0.3438, 0.8142], ["O", 0.7158, 0.3782, 0.7137], ["O", 0.5427, 0.1722, 0.8245], ["O", 0.3551, 0.0389, 0.5509], ["O", 0.0791, 0.0921, 0.6697], ["Al", 0.998, 0.8733, 0.6035], ["O", 0.1142, 0.6401, 0.6623], ["Lu", 0.518, 0.601, 0.8373], ["O", 0.6057, 0.614, 0.4654], ["O", 0.9903, 0.2426, 0.5381], ["Lu", 0.6658, 0.1875, 0.6838]]}, "structure_after_r2scan": {"lattice_angstrom": [[10.88, 0.0, 0.0], [0.0, 10.88, 0.0], [0.0, 0.0, 30.756]], "sites_fractional": [["Si", 0.9979, 0.0189, 0.4376], ["Si", 0.2157, 0.2146, 0.4468], ["Si", 0.0351, 0.5228, 0.446], ["Si", 0.2212, 0.7486, 0.4429], ["Si", 0.5296, 0.0152, 0.4403], ["Si", 0.7159, 0.2354, 0.4356], ["Si", 0.5043, 0.5149, 0.441], ["Si", 0.7113, 0.7232, 0.4473], ["Si", 0.1295, 0.3737, 0.4013], ["Si", 0.3718, 0.1213, 0.4025], ["Si", 0.111, 0.8762, 0.3966], ["Si", 0.3689, 0.6363, 0.4004], ["Si", 0.6112, 0.3791, 0.3946], ["Si", 0.8676, 0.1341, 0.3948], ["Si", 0.6282, 0.8696, 0.3973], ["Si", 0.8701, 0.6189, 0.4061], ["Si", 0.0015, 0.255, 0.3538], ["Si", 0.2481, 0.9978, 0.3549], ["Si", 0.9907, 0.7435, 0.3551], ["Si", 0.2526, 0.5005, 0.3553], ["Si", 0.4902, 0.2465, 0.3536], ["Si", 0.7514, 0.9978, 0.3528], ["Si", 0.4977, 0.7501, 0.3536], ["Si", 0.7507, 0.4993, 0.355], ["Si", 0.125, 0.125, 0.3095], ["Si", 0.375, 0.375, 0.3095], ["Si", 0.125, 0.625, 0.3095], ["Si", 0.375, 0.875, 0.3095], ["Si", 0.625, 0.125, 0.3095], ["Si", 0.875, 0.375, 0.3095], ["Si", 0.625, 0.625, 0.3095], ["Si", 0.875, 0.875, 0.3095], ["Si", 0.0, 0.0, 0.2653], ["Si", 0.25, 0.25, 0.2653], ["Si", 0.0, 0.5, 0.2653], ["Si", 0.25, 0.75, 0.2653], ["Si", 0.5, 0.0, 0.2653], ["Si", 0.75, 0.25, 0.2653], ["Si", 0.5, 0.5, 0.2653], ["Si", 0.75, 0.75, 0.2653], ["Si", 0.125, 0.375, 0.2211], ["Si", 0.375, 0.125, 0.2211], ["Si", 0.125, 0.875, 0.2211], ["Si", 0.375, 0.625, 0.2211], ["Si", 0.625, 0.375, 0.2211], ["Si", 0.875, 0.125, 0.2211], ["Si", 0.625, 0.875, 0.2211], ["Si", 0.875, 0.625, 0.2211], ["Si", 0.0, 0.25, 0.1769], ["Si", 0.25, 0.0, 0.1769], ["Si", 0.0, 0.75, 0.1769], ["Si", 0.25, 0.5, 0.1769], ["Si", 0.5, 0.25, 0.1769], ["Si", 0.75, 0.0, 0.1769], ["Si", 0.5, 0.75, 0.1769], ["Si", 0.75, 0.5, 0.1769], ["Si", 0.125, 0.125, 0.1327], ["Si", 0.375, 0.375, 0.1327], ["Si", 0.125, 0.625, 0.1327], ["Si", 0.375, 0.875, 0.1327], ["Si", 0.625, 0.125, 0.1327], ["Si", 0.875, 0.375, 0.1327], ["Si", 0.625, 0.625, 0.1327], ["Si", 0.875, 0.875, 0.1327], ["Si", 0.0063, 0.9963, 0.0896], ["Si", 0.2527, 0.2495, 0.0877], ["Si", 0.0013, 0.5002, 0.0876], ["Si", 0.2513, 0.7499, 0.0869], ["Si", 0.5013, 0.9998, 0.0867], ["Si", 0.7508, 0.2493, 0.0875], ["Si", 0.5025, 0.4955, 0.0878], ["Si", 0.7522, 0.7483, 0.0892], ["Si", 0.1281, 0.3766, 0.0433], ["Si", 0.3796, 0.1279, 0.0406], ["Si", 0.1316, 0.8801, 0.0416], ["Si", 0.3742, 0.6191, 0.0437], ["Si", 0.6338, 0.3775, 0.0408], ["Si", 0.8808, 0.1202, 0.0472], ["Si", 0.6307, 0.8732, 0.0443], ["Si", 0.8786, 0.6279, 0.0437], ["Si", 0.016, 0.2322, 0.0036], ["Si", 0.2274, 0.0336, 0.9966], ["Si", 0.9873, 0.7703, 0.0007], ["Si", 0.2719, 0.4761, 0.9971], ["Si", 0.4873, 0.2754, 0.9977], ["Si", 0.784, 0.9748, 0.003], ["Si", 0.523, 0.7246, 0.0044], ["Si", 0.7372, 0.5289, 0.9972], ["O", 0.3418, 0.2889, 0.8954], ["O", 0.2191, 0.5062, 0.947], ["O", 0.2918, 0.1153, 0.7375], ["Lu", 0.5083, 0.9734, 0.8288], ["O", 0.9098, 0.7963, 0.7912], ["O", 0.6107, 0.6488, 0.6394], ["O", 0.0487, 0.7088, 0.9586], ["Al", 0.5934, 0.2699, 0.5898], ["O", 0.27, 0.0064, 0.9458], ["Lu", 0.9708, 0.219, 0.6059], ["O", 0.3755, 0.9301, 0.7787], ["Lu", 0.23, 0.1377, 0.8874], ["Al", 0.2242, 0.757, 0.6545], ["O", 0.0829, 0.3617, 0.6683], ["O", 0.4133, 0.8126, 0.5578], ["O", 0.7598, 0.3156, 0.4763], ["Al", 0.8194, 0.6927, 0.7585], ["O", 0.0123, 0.461, 0.4948], ["O", 0.6265, 0.6271, 0.9865], ["Lu", 0.1828, 0.4799, 0.6207], ["O", 0.1309, 0.6344, 0.4576], ["Al", 0.1008, 0.3599, 0.5307], ["Al", 0.3217, 0.6781, 0.5691], ["O", 0.3358, 0.0407, 0.6499], ["O", 0.6551, 0.4962, 0.8677], ["O", 0.7455, 0.5639, 0.5656], ["Lu", 0.2358, 0.2552, 0.6888], ["O", 0.537, 0.005, 0.8986], ["Al", 0.289, 0.4413, 0.8999], ["Lu", 0.9111, 0.4169, 0.6992], ["O", 0.9305, 0.0197, 0.595], ["O", 0.9133, 0.6166, 0.7211], ["O", 0.5224, 0.86, 0.6602], ["O", 0.2317, 0.2497, 0.4996], ["O", 0.0274, 0.8524, 0.7095], ["O", 0.1661, 0.6386, 0.5734], ["Al", 0.6709, 0.4247, 0.7658], ["Lu", 0.3922, 0.8829, 0.9142], ["Al", 0.8634, 0.436, 0.812], ["Lu", 0.8275, 0.929, 0.5335], ["Al", 0.3843, 0.5161, 0.7524], ["O", 0.8504, 0.5141, 0.6416], ["O", 0.5774, 0.1371, 0.6214], ["O", 0.8643, 0.2206, 0.6737], ["O", 0.8994, 0.4356, 0.8683], ["Al", 0.363, 0.9153, 0.5153], ["O", 0.2495, 0.392, 0.5565], ["Al", 0.2527, 0.0422, 0.7908], ["Lu", 0.4104, 0.9641, 0.7097], ["O", 0.2826, 0.3867, 0.7525], ["Al", 0.9866, 0.7148, 0.6858], ["O", 0.4451, 0.7843, 0.8541], ["O", 0.685, 0.9582, 0.7988], ["O", 0.7331, 0.7814, 0.4964], ["O", 0.4523, 0.5532, 0.7003], ["O", 0.3832, 0.3785, 0.984], ["Al", 0.7013, 0.5212, 0.6213], ["Lu", 0.839, 0.3782, 0.5298], ["Al", 0.1852, 0.0413, 0.631], ["O", 0.8885, 0.0341, 0.7492], ["O", 0.7907, 0.4938, 0.9493], ["O", 0.5153, 0.4435, 0.7817], ["O", 0.7524, 0.3208, 0.8006], ["Lu", 0.2632, 0.7908, 0.8182], ["O", 0.4924, 0.9453, 0.485], ["Lu", 0.9362, 0.8474, 0.8584], ["O", 0.5438, 0.2307, 0.9496], ["Al", 0.788, 0.5381, 0.8951], ["O", 0.4383, 0.5738, 0.5516], ["O", 0.2633, 0.8209, 0.4869], ["O", 0.9503, 0.7963, 0.5564], ["Lu", 0.9526, 0.616, 0.5853], ["O", 0.5908, 0.3977, 0.6294], ["Al", 0.2979, 0.2036, 0.5537], ["O", 0.0755, 0.2351, 0.8658], ["O", 0.911, 0.7685, 0.6376], ["Lu", 0.4823, 0.975, 0.602], ["Lu", 0.5393, 0.3269, 0.881], ["Al", 0.3983, 0.4264, 0.533], ["O", 0.4545, 0.7795, 0.9626], ["O", 0.6641, 0.8689, 0.581], ["O", 0.8836, 0.8729, 0.9848], ["O", 0.8889, 0.0435, 0.8622], ["O", 0.0202, 0.4286, 0.581], ["O", 0.6294, 0.1219, 0.4545], ["Lu", 0.7525, 0.1292, 0.8223], ["Lu", 0.4265, 0.2432, 0.7703], ["O", 0.1217, 0.1366, 0.9842], ["Lu", 0.7164, 0.8259, 0.6492], ["O", 0.3285, 0.784, 0.6968], ["O", 0.3435, 0.6717, 0.6269], ["O", 0.2957, 0.9789, 0.8529], ["O", 0.7613, 0.557, 0.7861], ["Al", 0.9199, 0.074, 0.6908], ["O", 0.4369, 0.4355, 0.4786], ["O", 0.8693, 0.6764, 0.8842], ["O", 0.3548, 0.6313, 0.7896], ["O", 0.1247, 0.9419, 0.7906], ["O", 0.7379, 0.0446, 0.9596], ["O", 0.3305, 0.3799, 0.6472], ["O", 0.1129, 0.1076, 0.4515], ["O", 0.2664, 0.1911, 0.8142], ["O", 0.7745, 0.9969, 0.6807], ["O", 0.9512, 0.2834, 0.9603], ["Al", 0.7216, 0.9579, 0.7402], ["O", 0.1508, 0.881, 0.6227], ["O", 0.9231, 0.9724, 0.4792], ["O", 0.7253, 0.7952, 0.728], ["O", 0.1812, 0.1727, 0.5961], ["O", 0.7074, 0.2063, 0.8877], ["O", 0.4824, 0.2816, 0.704], ["O", 0.5883, 0.0577, 0.7287], ["O", 0.9846, 0.402, 0.7769], ["Al", 0.4726, 0.411, 0.6699], ["O", 0.4264, 0.5025, 0.8826], ["Lu", 0.9083, 0.2376, 0.8988], ["Al", 0.6322, 0.108, 0.9266], ["Al", 0.4626, 0.6989, 0.6666], ["Lu", 0.0595, 0.6054, 0.9025], ["O", 0.177, 0.4851, 0.8616], ["O", 0.7503, 0.2792, 0.5785], ["Al", 0.9943, 0.9089, 0.7604], ["Lu", 0.6043, 0.702, 0.5435], ["O", 0.457, 0.2855, 0.5571], ["O", 0.1139, 0.7601, 0.864], ["Lu", 0.1442, 0.3524, 0.8134], ["O", 0.7131, 0.381, 0.7144], ["O", 0.5375, 0.1774, 0.824], ["O", 0.3496, 0.0464, 0.5502], ["O", 0.0743, 0.0954, 0.6697], ["Al", 0.995, 0.8759, 0.6032], ["O", 0.1121, 0.6419, 0.6614], ["Lu", 0.5104, 0.6049, 0.8374], ["O", 0.6035, 0.6183, 0.4649], ["O", 0.9854, 0.2454, 0.5367], ["Lu", 0.6614, 0.1933, 0.6826]]}, "definitions": "The barrier for holes is the channel's valence edge less the insulator's, and that for electrons is the insulator's conduction edge less the channel's. By our own rule, the glass's valence edge passes over one filled level for every 20 anions, which in oxides usually puts it 0.2 to 0.7 eV under the highest, and with nitrogen can put it further. Its conduction edge passes over up to as many empty levels that are spread over fewer than ten atoms.", "run_times": ["r²SCAN and HSE06 on the channel's crystal in our DFT code (8 atoms): 26 s on 16 vCPUs (Intel Xeon).", "melt, quench and vibrations of the glass with PET-MAD, 6 runs (110 atoms): 2,992 to 3,443 s each on 4 vCPUs (AMD EPYC).", "r²SCAN relaxation of the glass in our DFT code, 6 runs (110 atoms): 153 to 963 s each on 16 vCPUs (AMD EPYC, Intel Xeon).", "levels of the glass in our DFT code, once with HSE06 and twice with dielectric-dependent PBE0, 6 runs (110 atoms): 305 to 1,086 s each on 16 vCPUs (AMD EPYC, Intel Xeon).", "melt and quench of the insulator on the channel with PET-MAD, 10 runs (224 atoms): 840 to 2,180 s each on 16 vCPUs (AMD EPYC, Intel Xeon).", "r²SCAN relaxation of the stack in our DFT code, 10 runs (224 atoms): 108 to 184 s each on 16 vCPUs (AMD EPYC, Intel Xeon)."]}